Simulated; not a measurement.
{"formula": "TlSc3(BO3)4", "space_group": "R32", "property": "refractive index and optical absorption", "method": {"name": "r²SCAN by independent particles, moved to HSE06's gap, without excitons, local fields, phonons or spin–orbit coupling", "program": "dft", "known_error": "In our tests on 54 crystals with direct gaps over 1.2 eV, it missed the refractive index measured below the gap by 3% on average, while Abbe numbers were about a quarter too high, and absorption near the edge was often only half the measured."}, "notes": ["Local fields, which are strong in a molecule or a molecular ion, would lower the index most along its bonds, and can halve the birefringence. If p, d or f levels of Tl form a band edge, spin–orbit coupling mixes them, which can brighten a weak or forbidden transition, though not one that parity forbids, and can shrink the spread between polarisations.", "The onsets share the error of HSE06's gap. In our tests on 150 semiconductors to which it gave 1 to 4 eV, HSE06 missed the measured gap by 0.3 eV on average, and was up to about 1 eV too narrow in ionic ones.", "The remaining notes are on the crystal's structure and ground state.", "The gap in r²SCAN is typically 20 to 30% too narrow, by our tests."], "values": {"refractive_index_at_long_wavelengths": 1.92, "electronic_permittivity": 3.7, "refractive_index_at_589_nm": 1.98, "refractive_index_at_589_nm_by_polarisation": {"across c": 2.03, "along c": 1.89}, "birefringence_at_long_wavelengths": 0.111, "birefringence_at_589_nm": 0.136, "abbe_number": 18, "onset_of_direct_absorption_at_1_per_μm_eV": 3.13, "onset_above_band_gap_eV": 0.31, "onset_of_direct_absorption_at_10_per_μm_eV": 3.84, "direct_absorption_at_589_nm_per_μm": 0, "efficiency_of_an_ideal_solar_cell_0.5_μm_thick_by_direct_absorption_percent": 3.7}, "structure": {"cell": {"a": 9.768, "c": 7.836}, "sites": [["Tl", "3a", 0, 0, 0], ["Sc", "9d", 0.546, 0, 0], ["B", "3b", 0, 0, 0.5], ["B", "9e", 0.4571, 0, 0.5], ["O", "9e", 0.5962, 0, 0.5], ["O", "9e", 0.8597, 0, 0.5], ["O", "18f", 0.0162, 0.2069, 0.1745]], "relaxed_in": "r²SCAN", "starting_structure": "a calculated one from the Alexandria database"}, "ground_state": {"method": "r²SCAN", "program": "dft", "energy_above_hull_meV_per_atom": 21, "magnetic_order": "none"}, "notes_on_the_results": {"notes": ["Every transition is moved up by 1.12 eV, which makes the least direct gap 2.82 eV, as in HSE06. That is also its band gap.", "The transition across r²SCAN's least direct gap, at Γ, is weak: its Kane energy 2|p|²/m is 0.05 eV, as a mean over polarisations (0.00 across c and 0.15 along c). The first transition at that point whose mean Kane energy is 1 eV or more lies 1.29 eV higher.", "Direct absorption that is under 1 per μm, but can still matter in a thick piece, begins at the least direct gap of 2.82 eV.", "Some polarisation reaches 1 per μm at 3.11 eV, and at 3.26 eV all of them do, a spread of 0.15 eV. By axis, it is first reached at 3.11 eV across c and 3.26 eV along c.", "Up to 10 eV, the mean ε₂, smoothed by 0.1 eV, has peaks of 2.1 at 4.4 eV, 2.2 at 5.8 eV and 3.4 at 7.9 eV.", "Sunlight (AM1.5G) offers 3.0 mA/cm² above the band gap of 2.82 eV, of which a film 500 nm thick on a mirror, with no reflection at its front, absorbs 1.6. With only the radiative loss of a perfect absorber with that gap, a film's efficiency would be 3.7%."]}, "run_times": {"this_property": ["HSE06 single point with band energies (20 atoms, 54 k-points, bands at 2 k-points): 38 s on 16 vCPUs (Intel Xeon).", "r²SCAN single point with independent-particle optics (20 atoms, 100 k-points, 132 bands, k·p interpolation between the k-points): 1.7 min on 4 vCPUs (Intel Xeon).", "r²SCAN single point with independent-particle optics (20 atoms, 100 k-points, 1 k-point for the optics, 42 empty bands): 30 s on 4 vCPUs (Intel Xeon).", "Together these used 19 vCPU-minutes."]}}